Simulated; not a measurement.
{"formula": "Ba6NiPd2Au", "space_group": "R3", "property": "Mössbauer parameters", "of": {"nucleus": "197Au"}, "method": {"name": "r²SCAN", "program": "dft", "known_error": "Those of linear gold(I) were 11 to 38% too small, and those of square-planar gold(III) up to 1.9 mm/s off, most of all where the measured one is near zero."}, "notes": ["Spin–orbit coupling is left out, which can move the gradients at and beside Au. In our tests it moved some heavy elements' by next to nothing, and Bi's in Bi₂Se₃ by over half.", "The line was fitted to shifts from −1.47 to +2.45 mm/s, so one outside that range may be further off."], "values": {"sites": {"Au": {"isomer_shift_mm_per_s": null, "quadrupole_splitting_mm_per_s": -0.59, "Vzz_1e21_V_per_m2": -5.52, "asymmetry": 0, "Vzz_axis": "along c"}}}, "structure": {"cell": {"a": 7.892, "c": 22.342}, "sites": [["Ba", "9b", 0.0013, 0.3384, 0], ["Ba", "9b", 0.0091, 0.6903, 0.1711], ["Ni", "3a", 0, 0, 0.254], ["Pd", "3a", 0, 0, 0.0811], ["Pd", "3a", 0, 0, 0.5853], ["Au", "3a", 0, 0, 0.756]], "relaxed_in": "r²SCAN", "starting_structure": "a calculated one from the Alexandria database"}, "ground_state": {"method": "r²SCAN", "program": "dft", "energy_above_hull_meV_per_atom": 95, "magnetic_order": "none"}, "notes_on_the_results": {"notes": ["The parameters are for atoms at rest. Velocities are for the γ ray of 77.3 keV. The splitting has the sign of eQVzz, for the ground level's tabulated quadrupole moment Q of +547 mb (Stone, IAEA, INDC(NDS)-0833, 2021).", "At Au the isomer shift comes out as +8.65 mm/s.", "By Löwdin's projections in the DFT code, Au's d orbitals hold 9.72 electrons, and dxy + dx²−y² − (dxz + dyz)/2 − dz² is 0.00, with z along the axis of Vzz. These counts move charge from anions to cations, so they compare only between sites with like neighbours, and to about 0.03 electron. A positive imbalance makes Vzz more positive, but uneven p orbitals, which aren't counted, often outweigh it.", "The isomer shift is against a source in Pt, from the density at the nucleus by a straight line that is fitted to the measured shifts of 12 sites. It misses those by nearly a fifth of their range, so the shift isn't given as a value."]}, "run_times": {"this_property": ["r²SCAN single point with electric field gradients (10 atoms, 11×11×11 k-mesh): 95 s on 16 vCPUs (Intel Xeon).", "r²SCAN single point with electric field gradients on a coarser k-mesh as a check (10 atoms, 448 k-points): 2.9 min on 4 vCPUs (Intel Xeon).", "r²SCAN single point (10 atoms, 245 k-points): 18 s on 16 vCPUs (AMD EPYC).", "Together these used 42 vCPU-minutes."]}}